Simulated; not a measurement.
{"formula": "Mn3Pd2Au", "space_group": "P4/mmm", "property": "magnetocrystalline anisotropy and orbital moments", "method": {"name": "r²SCAN with spin–orbit coupling, in the projected form, by second variation, summed by tetrahedra", "program": "dft", "known_error": "On 20 ferromagnetic metals in our tests, given their measured structures and orders, it had the measured easy direction for 16 and the anisotropy constant within a factor of two for 10, but another order can reverse its sign. r²SCAN has no unique form for spins that can tilt. On 60 random magnets with small cells, in the DFT code but with smearing, older PAW data and coarser k-meshes, the spin–orbit part in its multicollinear form, which we trust less, differed from the projected form's by a median of 21%, and had the other sign for 6. In the projected form, second variation came within 10% of self-consistent runs for 56 of the 58 of those that had both."}, "notes": ["With so heavy an element, second variation can be a third off a self-consistent result.", "The anisotropy is for 0 K, and includes the dipolar energy. We haven't tested the orbital moments against measurements.", "The remaining notes are on the crystal's structure and ground state.", "r²SCAN can give a metal moments that are too large, or that the real one lacks, and can choose the wrong order.", "r²SCAN's large moments on Mn made several metals' volumes over 5% too large in our tests."], "caution": "The crystal's structure or ground state is in some doubt; see the notes after the results.", "structure": {"cell": {"a": 2.871, "c": 11.116}, "sites": [["Mn", "1a", 0, 0, 0], ["Mn", "2g", 0, 0, 0.3233], ["Pd", "2h", 0.5, 0.5, 0.1614], ["Au", "1d", 0.5, 0.5, 0.5]], "relaxed_in": "r²SCAN", "starting_structure": "a calculated one from the Alexandria database"}, "values": {"anisotropy_constant_MJ_per_m3": -0.41, "anisotropy_energy_meV_per_magnetic_atom": -0.078, "easy_plane_at_right_angles_to": "c", "direction_is_clear_of_the_k_point_error": true, "orbital_moments_μB": {"spins along c": {"Mn1": 0.011, "Mn2": 0.007}, "spins along a": {"Mn1": 0.01, "Mn2": 0.002}}}, "ground_state": {"method": "r²SCAN", "program": "dft", "energy_above_hull_meV_per_atom": 22, "magnetic_order": "antiferromagnetic"}, "notes_on_the_results": {"notes": ["In the calculated order, spins are opposed in all of the Mn1–Mn1 pairs at 2.87 Å and in all of the Mn2–Mn2 pairs at 2.87 Å. An element's sites are numbered as they come in the structure. The real crystal's pattern can be another.", "Spin–orbit coupling is added to the collinear state by second variation. In r²SCAN the spin moments within atomic spheres are Mn1 ±4.14, Mn2 ±4.15 μB.", "The spins lie in the plane at right angles to c. Along c they cost 0.078 meV per magnetic atom more, so K = −0.41 MJ/m³, to within about 0.03 from the k-points and how they are summed.", "In meV per magnetic atom, the energy along a less that along c is made of −0.179 from spin–orbit coupling in second variation with smearing, +0.004 from removing the smearing and +0.097 from the dipolar fields between the atoms (without a sample's shape). Half the change in each element's spin–orbit energy is Mn −0.041, Pd −0.071, Au −0.053. That splits what two elements cause together equally between them, and would add up to the first part if second order were exact.", "Orbital moments are means over a site's atoms, projected on orthogonalised (Löwdin) atomic orbitals, in second variation, and positive where parallel to the atom's spin.", "The dipolar part is summed over the spin density of the run without spin–orbit coupling. It leaves out each atom's field on itself, taking an atom to be all the points that lie nearest to it.", "In its projected form, r²SCAN sees the spin density only along the direction that is being tested, so a tilt of the spins away from that direction has no exchange field.", "The finest k-mesh has 1,944 points. The directions' energies are summed on it by tetrahedra, which have no smearing but converge more slowly with the k-mesh. The density, the spin and orbital moments and the elements' shares have a Gaussian smearing of 0.1 eV. The PAW data and the cutoff, of 528 eV, are the defaults of the DFT code.", "The remaining notes are on the crystal's structure and ground state.", "The crystal's relaxation moved far from the starting structure."]}, "run_times": {"this_property": ["r²SCAN single point (12 atoms, 243 k-points, spin-polarised): 19 s on 4 vCPUs (Intel Xeon).", "NumPy and SciPy, dipolar sum over the spin density: 5 s on 4 vCPUs (Intel Xeon).", "r²SCAN single point with force-theorem magnetic anisotropy, continued from the converged state (12 atoms, 243 k-points, 1,944-point k-mesh for the non-self-consistent bands, spin-polarised): 3.2 min on 4 vCPUs (Intel Xeon).", "Together these used 14 vCPU-minutes."]}}